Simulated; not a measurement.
{"formula": "Fr2RbBiCl6", "space_group": "P2_1/c", "property": "Bader charges", "method": {"name": "r²SCAN+rVV10, with Bader's analysis of the density", "program": "our DFT code", "known_error": "In our tests on over 100 crystals, our DFT code's and VASP's mean charges of an element differed by 0.01 e in the median, and by about 0.3 e at most, in perchlorates, where our DFT code's match a calculation with all the electrons."}, "notes": ["A Bader charge is not an oxidation state: in a salt it's usually smaller, and in an alloy it also counts how the atoms share the space.", "Our own script averages the atoms' charges, and gives any maximum of the density on a bond between two like atoms of a non-metal or metalloid to those atoms.", "The values leave out spin–orbit coupling.", "The remaining notes are on the crystal's structure and ground state.", "Nearly all the compounds of Fr from which the hull is built are copies of like elements' compounds, so a missing competing phase is likelier than usual.", "Without spin–orbit coupling, the gap in r²SCAN+rVV10 of a compound of Pb, Bi or Po can be far wider than the real one, as it is in PbTe and Bi₂Te₃.", "With spin–orbit coupling a gap in r²SCAN+rVV10 is usually too narrow, so it needn't be nearer the real one than the gap without."], "values": {"mean_charges_e": {"Fr": 0.89, "Rb": 0.86, "Bi": 1.77, "Cl": -0.73}, "mean_basin_volumes_Å3": {"Fr": 45.2, "Rb": 27.0, "Bi": 19.9, "Cl": 37.0}}, "structure": {"cell": {"a": 7.75, "b": 8.295, "c": 13.899, "beta": 124.14}, "sites": [["Fr", "4e", 0.2731, 0.0636, 0.7516], ["Rb", "2a", 0, 0, 0], ["Bi", "2d", 0.5, 0, 0.5], ["Cl", "4e", 0.2038, 0.0122, 0.2686], ["Cl", "4e", 0.241, 0.6754, 0.0322], ["Cl", "4e", 0.3609, 0.2206, 0.035]], "relaxed_in": "r²SCAN+rVV10", "starting_structure": "a guess, made by putting other elements into another crystal's structure, with its cell estimated from like compounds, by learned potentials and a fit to DFT's volumes"}, "ground_state": {"method": "r²SCAN+rVV10", "program": "our DFT code", "energy_above_hull_meV_per_atom": 13, "magnetic_order": "none"}, "notes_on_the_results": {"notes": ["The basins leave out 3% of the cell, where the density is under 0.001 electrons per bohr³."]}, "run_times": {"this_property": ["Our DFT code, r²SCAN+rVV10 single point with Bader charges (20 atoms, 60 k-points): 31 s on 16 vCPUs (Intel Xeon)."]}}